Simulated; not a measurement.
{"film": "Ni", "face": "Ni(111)", "precursor": "Ni(CH2CHCH2)2", "co_reactants": ["chd"], "abbreviations": {"chd": "1,3-cyclohexadiene, C6H8", "C6H6": "benzene, C6H6"}, "about": "A calculated cycle of thermal atomic layer deposition (ALD), in growth on one face of the film itself, so it says nothing of nucleation on another material. Its values are calculated, and use a measurement only where they say so. The precursor and the process may never have been tried, and volatility wasn't calculated. * marks an adsorbed species, (g) a gas and (s) a solid. Formulas show which atoms are joined, and no multiple bonds.", "caveat": "In rev-vdW-DF2's tests of this slab with Cl, CO and an adatom, a finer k-mesh than the energies' moved an energy of adsorption by up to 0.01 eV (0.8%), a wider cell (where the site was the same) by 0.007 eV (0.4%), and more held layers by 0.01 eV (0.6%), where the percentages are of those energies' mean size. r²SCAN+rVV10 makes the clean slab a stronger magnet than rev-vdW-DF2 does (0.81 μB an atom against 0.65), and can stand apart on it: counted from CH₄ and H₂, it puts a C atom 0.48 eV higher, against at most 0.13 on the pure metals without spin.", "series": ["Thermal ALD on Ni(111) with chd, in which the metal's precursor changes", "Thermal ALD on Ni(111) from Ni(CH2CHCH2)2, in which the co-reactant changes", "Thermal ALD from Ni(CH2CHCH2)2 and chd, in which the film or its face changes"], "conditions": "Ni(CH2CHCH2)2 at 10 Pa for 2 s, then chd at 100 Pa for 10 s, each followed by 5 s in vacuum.", "method": {"slab": "The slab was cut from the crystal at rev-vdW-DF2's lattice (a = 3.497 Å), and is 6.1 Å thick, with its lowest 50% of atoms held. It's a magnet in rev-vdW-DF2, with up to 0.7 μB on an atom, and the learned potentials that proposed its structures take no spin.", "dft": "Plane-wave PAW DFT in our DFT code. Each adsorbed fragment and each step was calculated alone on a slab about 11 to 14 Å wide. Learned potentials proposed poses and paths, and rev-vdW-DF2 gave the structures and the adsorbates' harmonic vibrations. r²SCAN+rVV10, optB88-vdW and RPBE are single points on those. optB88-vdW is close kin to rev-vdW-DF2, so their agreement shows little. RPBE has no dispersion, and can leave a molecule unbound on those structures, which acts as a false barrier to its landing, so its kinetics means little for bulky precursors.", "network": "The steps were listed by rule: the loss of each ligand, the scissions of small fragments, chosen transfers of H and of ligands, and the ways to volatile products. A step outside that list may be faster. A metal complex or silane that any of our cycles doses is taken only in the pose in which it lands, even where a step makes it on the face. Some have a form that is lower by 0.2 to about 2 eV, so such a step can be far too slow. A larger ligand breaks down only by the one or two routes that a rough search with the learned potential PET-MAD found easiest, and takes H in one order. That choice matters: for one Ru precursor, adding other cycles' carbon fragments cut the growth 7 to 600 times, and the precursor's own deposition thousands of times.", "rates": "Harmonic transition-state theory, on the adsorbates' own modes less a saddle's lowest, with those under 50 cm⁻¹ raised to that, and ideal gases with their full entropy. There's no tunnelling, and equivalent paths count once. Diffusion and a molecule's landing in its adsorbed state are assumed to have no barrier. An atom joins or leaves a solid, with no barrier, as a bare adatom. On a flat face a lone one usually lies well above the solid, so the last ligand may leave more easily at a real step or island. A metal atom can also do so with one of the face's O, as at a kink, and in a further run with one halogen. Either can give etching, which may or may not be real. Where DFT's layers of a compound film's own elements, or of Al or Zn, gather into islands, atoms also pass straight between those and the solids, which can speed etching as well as growth, though a step's values are a lone adatom's. Other atoms first have to leave theirs.", "simulation": "Our own mean-field rate equations, with 15 sites a nm² and nothing fitted to measurements, ran from the clean face for up to 100 cycles. Residues can go on building up for thousands, so even a growth that isn't marked as still changing may later fall, or stop. By-products never return, one with a metal, Si or B but no C or H leaves no faster than its vapour pressure in that functional allows (where it isn't also a reactant, and the calculated solids and 100 Pa of O2 can make it up; RPBE's is often many powers of ten above the others', and can give false etching), and the face keeps its structure. In a cycle, residues stay on top and block the face, and a solid that their chemical potentials favour is only noted. The precursor was also run by itself, on the steps that all its cycles on this face share, and once more with its metal's carbides, nitrides, oxides and phosphides free to grow and one atomic layer of the film within reach. Any carbon of its own can also become graphite, with no barrier, in a third such run, and in no other. In those three its own O, and its N except on a nitride, are crowded as its other fragments are. No other solid has a surface of its own, so the model can miss the growth of an oxide that ends a real window. The cycles ended sooner only where they repeated exactly, or were very slow to integrate. Any others are marked as still changing if their deposit varied by over 5% plus 0.005 atoms a nm² in the last 30, unless they swing. A swing's mean can depend on the time steps. Bare foreign adatoms that are under 1e-20 a site name no solid, unless the face also holds islands of them, or bare carbon chains.", "crowding": "A fragment's binding weakens as in DFT's layers of it, or of one with the same two or more atoms other than H, and steeply beyond the densest, which a small cell can make too sharp for a large ligand. Any other, and NH3, is raised by the layer's spreading pressure times its van der Waals footprint, and if it's volatile by at most its binding. Any attraction in DFT's layers is left out, unless single atoms gather into islands. A gas with a calculated vapour pressure counts as volatile above 1e-4 Pa, a sharp switch that can itself start or stop the growth. Only this cycle's own layers lend their curves, so another cycle on this face may crowd the same fragment differently. A molecule that may lie on top of the layer takes almost no room, so one that evaporates slowly can pile up past a layer. A metal complex's saddle is raised as its reactants are, and any other by the mean of its two sides. There are no hydrogen bonds between unlike species, so NH3 and H2O are hindered too much. In 5678 of our rev-vdW-DF2 calculations of a fragment or a saddle in a layer of another, made after this rule was chosen, the mean rise was 0.52 eV, and 0.80 eV by this rule, whose mean error was 0.50 eV (77% of the rises' mean size). 40% of those layers were of O, CO, Cl or F, and 75% on pure metals. A full layer can jam, since a step's products need their whole size in it, which can give a false lack of growth. Growth can be very sensitive to those sizes: making one residue 7% smaller cut one cycle's a hundredfold, and giving fragments that differ only in H their own sizes, in place of one, moved some onsets by over 200 K, in several functionals alike. The model also assumes that H crowds only H, that bare metal atoms crowd only each other, that a co-reactant's own O, N, halogen, Si, B, Al or Zn species crowd only each other (but for O beside a halide or oxide precursor), and that all the rest crowd each other. In DFT's layers those groups do crowd each other. The assumption stands in for a real layer's defects and for reactions on top of it, so the groups' amounts can add up to more than a real face holds. One further run has a single group. Where a layer was calculated in two cells, and its lone fragment binds more strongly in the wider one than in the narrower, that gain is left out, as is any smaller repulsion."}, "checks_against_measurements": ["This model missed our pass mark against published processes (70% of each outcome right, and temperatures within 50 K, better than guessing their median and 75% in order). So did an earlier version, whose cases guided its changes. It ran at its own doses, on flat faces, and is fitted to no case, but wasn't built blind to any. Growth counted, self-limited or not, at any temperature that the paper tried, unless one foreign solid stayed favoured. The figures are rev-vdW-DF2's. Its new cases are too few for a pass. Of 6 processes that grew the metal, it grew it in 3, but all of those are just old cases with one more dose. In 6 that grew an oxide or a nitride, it grew no metal, but nothing else either. For 7 precursors, its temperatures of decomposition were a mean 219 K from the published ones (42% of the absolute temperature; +162 K with its sign), or 120 K (23%; +40 K) if their carbon can become graphite, against 85 K for guessing their median. Many of the published ones are only upper bounds, and one is disputed. On the old cases, which are no test of the changes, it grew the metal in 19 of the 24 that did (RPBE in 4, and rev-vdW-DF2 in 2 if every adsorbate crowds every other), and wrongly in 3 of the 11 that didn't. It was off by 78 K (16%; +58 K) in 18 lowest reported temperatures of growth, against 47 K for guessing, and by 267 K (50%; +255 K) in 8 of decomposition, or 126 K (24%; +37 K) with graphite, against 86 K. Temperatures outside 50 to 650 °C count as those ends, and without graphite 9 of the 15 precursors didn't decompose below 650 °C. Most of the processes that grew the metal burn the ligands of Ru, Rh or Ir, and none confirms the model's growth from a chloride, or of a silicide or an aluminide.", "The model also missed our pass mark on published processes for Co, Cu, Ni, Pt, W and four nitrides, with no silicide or aluminide among them. They were listed beforehand, but the model was then changed after runs on closely related cycles, and a few weren't calculated. In rev-vdW-DF2 it grew the metal in 13 of 15 that did (7 if every adsorbate crowds every other, and 4 in RPBE), though two of those were only a Cu precursor's own decomposition. The count stayed at 13 until more of nitrogen's steps were added, which made it 14, but that came after these results had been seen, so the gain is no test. It grew the metal in just 2 of 12 more that had been set aside as poorer tests. It grew a conducting nitride in 2 of 10 that did, and only from 450 °C. Of 28 that gave an oxide, another nitride or nothing, it wrongly grew the conductor in 11 (4 with that crowding), and nothing in 14. With O₂ or O₃ as the only co-reactant, all 12 processes of Co, Cu, Ni and W really gave oxides, but it gave the metal in 7. It was off by a mean 122 K (23% of the absolute temperature; +89 K with its sign) in 11 lowest reported temperatures of growth, most of all on the nitrides, against 79 K for guessing their median. In 11 temperatures of decomposition, many only bounds and none on Cu or Ni, it was off by 264 K (51%; +264 K), or 135 K (26%; +84 K) with graphite, against 66 K. Those figures count as 650 °C the 2 that didn't grow below that, and the 7 that didn't decompose (1 with graphite).", "Against the tabulated enthalpies of 26 whole reactions of 12 precursors (halides, carbonyls and RuO₄), for each molecule of precursor, the mean absolute error was 1.57 eV (47% of the mean size) in rev-vdW-DF2, 1.59 (47%) in r²SCAN+rVV10, 1.94 (57%) in optB88-vdW and 1.76 (52%) in RPBE. Every one was too far uphill in every method, so the methods' spread doesn't show this error. VASP repeated three of them in all but RPBE, and was a further 0.05 to 0.36 eV uphill (2% to 13% of the error). In rev-vdW-DF2, 93 differences between them of over 0.3 eV (5.1 on average) were 15% off, and 95% had the right sign. So rev-vdW-DF2 missed our pass mark (0.5 eV and 15%). For 3 that burn two precursors' ligands, the mean absolute error was 5.53 eV (8.9% of the mean size) in rev-vdW-DF2, 4.46 (7.1%) in r²SCAN+rVV10, 5.67 (9.1%) in optB88-vdW and 4.88 (7.8%) in RPBE. So rev-vdW-DF2 missed our pass mark (the same).", "Against 15 barriers of small molecules on Ru, Rh, Ir and NiAl, derived from measurements (three are those of functionals that match molecular beams, one of them RPBE), the mean absolute error was 0.41 eV (46% of the mean size) in rev-vdW-DF2, 0.50 (55%) in r²SCAN+rVV10, 0.35 (39%) in optB88-vdW and 0.16 (18%) in RPBE. On average rev-vdW-DF2 put the 7 from the gas 0.56 eV (77%) too low, the 5 splittings on the surface 0.29 eV (31%) too low and the 3 recombinations 0.28 eV (22%) too high. In rev-vdW-DF2, 29 differences between them of over 0.2 eV (0.87 on average) were 58% off, and 86% had the right sign. So rev-vdW-DF2 missed our pass mark (0.2 eV and 25%, with differences under 50% off and 85% right in sign). RPBE met it. Trends between faces are barely tested. No measured case had a halogen, a precursor or a large ligand, or was on Mo or a silicide.", "Against 9 binding energies of H, O and small molecules on Ru, Rh and Ir, derived from measurements, the mean absolute error was 0.33 eV (29% of the mean size) in rev-vdW-DF2, 0.49 (43%) in r²SCAN+rVV10, 0.33 (29%) in optB88-vdW and 0.29 (25%) in RPBE. In rev-vdW-DF2, all of them were too strong. RPBE's error is mostly that of NH₃ and two alkanes, which it binds too weakly or not at all. In rev-vdW-DF2, 7 differences between them of over 0.2 eV (0.61 on average) were 25% off, and 100% had the right sign. So rev-vdW-DF2 missed our pass mark (0.2 eV and 25%, with differences under 50% off and 85% right in sign). Trends between faces are barely tested. No measured case had a halogen, a precursor or a large ligand, or was on Mo or a compound."], "this_network": {"fragments": 50, "steps": {"with a saddle": 65}, "layers": 7}, "how_steps_are_given": "Each functional's list is the reaction energy and the barrier (electronic, in eV), and log10 of the rate constant per second at 200, 300 and 400 °C. All are for the bare face, and count from reactants that lie apart, so crowding changes them. A rate is the constant times each reactant's coverage, and a landing's is for one site at its dose's pressure. The bonds and the prefactor are rev-vdW-DF2's, and the prefactor goes with the electronic barrier at 300 °C. The lists of fastest steps rank only scissions, chosen transfers and desorption, and not additions or most other reverse steps, which may be faster.", "cycle": {"simulation": "rev-vdW-DF2's at 350 °C", "outcome": "unlimited growth, with solid C favoured", "its last cycle's balance for each Ni atom, to two figures, without traces but with side reactions, which an endless supply of gas can make huge": "Ni(CH2CHCH2)2(g) + 1.2e+07 chd(g) → Ni(s) + 0.18 cyclo[CH2CH2CH2CH2CHCH](g) + 1.2e+07 C6H6(g) + 4.2 C2H4(g) + 0.051 C2H2(g) + 1.2e+07 H2(g) + 0.71 CH4(g)", "route": "One closed route along that cycle's net flows, for one unit of Ni. Others run beside it, so its net reaction needn't be the balance.", "net": {"reaction": "Ni(CH2CHCH2)2(g) + 4 chd(g) → Ni(s) + 4 C6H6(g) + 3 C2H4(g) + 3 H2(g)", "electronic energy, and free energy at 200, 300 and 400 °C with each gas at 1 bar, in eV": {"rev-vdW-DF2": [-1.0, -4.74, -5.37, -6.01], "r²SCAN+rVV10": [-0.74, -4.48, -5.11, -5.75], "optB88-vdW": [-1.22, -4.96, -5.59, -6.23], "RPBE": [-1.53, -5.27, -5.9, -6.54]}, "agreement": "The functionals agree on the sign at 300 °C, where they differ by up to 0.79 eV, or 14% of its mean size.", "by_other_methods": {"about": "Enthalpy at 298 K, partly from measurement. The gases and the solid's free atoms are in each method, in Gaussians, with rev-vdW-DF2's vibrations. The atoms condense by their elements' measured enthalpies of sublimation (CRC Handbook, 2000), and a compound forms from its elements in rev-vdW-DF2. It has no spin–orbit coupling, whose lowering of a heavy atom would put deposition further downhill. No rate or simulation uses it. Against the tabulated enthalpies of 12 reductions of gaseous halides and oxides by H₂, the mean absolute error was 0.46 eV (20% of the mean size) in ωB97M-V, 0.55 (23%) in ωB97M(2) and 0.35 (15%) in CCSD(T). So ωB97M-V missed our pass mark (0.5 eV and 15%). On the 26 reactions by which the slabs' methods were checked, the mean absolute error was 0.72 eV (21% of the mean size) in ωB97M-V, 0.85 (25%) in ωB97M(2) and 0.32 (9.4%) in CCSD(T). On the 3 that burn ligands, the mean absolute error was 1.68 eV (2.7% of the mean size) in ωB97M-V, 1.68 (2.7%) in ωB97M(2) and 0.32 (2.1%) in CCSD(T) (on the 1 that gave a value). No scored case had Rh or Ir. The double hybrid ωB97M(2) can break down on Ni and Co complexes: it gives 4.0 eV for Ni(CO)4 → Ni + 4 CO, over twice CCSD(T)'s 1.9. No scored case had Co.", "enthalpy_at_25_°C_eV": {"CCSD(T)": -1.07, "ωB97M-V": -1.97, "ωB97M(2)": -0.21}}}, "doses": [{"dose": "Ni(CH2CHCH2)2", "sum": "Ni(CH2CHCH2)2(g) + CCHCHC* → Ni(s) + 2 CHCCHCHC* + 3 H2(g)", "steps": [{"step": "Ni(CH2CHCH2)2(g) → Ni(CH2CHCH2)2*", "rev-vdW-DF2": [-2.07, 0.0, 3.8, 3.8, 3.8], "r²SCAN+rVV10": [-2.34, 0.0, 3.8, 3.8, 3.8], "optB88-vdW": [-1.94, 0.0, 3.8, 3.8, 3.8], "RPBE": [-0.03, 0.0, -0.3, -0.4, -0.4]}, {"step": "Ni(CH2CHCH2)2* → Ni(CH2CHCH2)* + CH2CHCH2*", "note": "Its top is the highest of several saddles.", "rev-vdW-DF2": [-0.16, 0.36, 9.3, 10.0, 10.5], "r²SCAN+rVV10": [-0.11, 0.38, 9.1, 9.8, 10.3], "optB88-vdW": [-0.21, 0.27, 10.2, 10.7, 11.1], "RPBE": [-0.51, 0.33, 9.6, 10.3, 10.7], "bonds_at_the_saddle": "Ni–C 3.30 Å", "log10_prefactor": 13.1}, {"step": "Ni(CH2CHCH2)* → Ni* + CH2CHCH2*", "rev-vdW-DF2": [0.11, 0.42, 7.8, 8.5, 9.0], "r²SCAN+rVV10": [-0.05, 0.32, 8.9, 9.4, 9.8], "optB88-vdW": [0.26, 0.46, 7.4, 8.1, 8.7], "RPBE": [0.72, 0.9, 2.7, 4.3, 5.4], "bonds_at_the_saddle": "Ni–C 2.65 Å", "log10_prefactor": 12.2}, {"step": "CH2CHCH2* → CH2CHCH* + H*", "times": "2", "rev-vdW-DF2": [0.0, 0.55, 8.3, 9.1, 9.7], "r²SCAN+rVV10": [0.01, 0.59, 7.9, 8.8, 9.4], "optB88-vdW": [0.04, 0.6, 7.8, 8.7, 9.4], "RPBE": [0.07, 0.62, 7.5, 8.5, 9.2], "bonds_at_the_saddle": "C–H 1.75 Å", "log10_prefactor": 14.0}, {"step": "CH2CHCH* → CHCHCH* + H*", "times": "2", "rev-vdW-DF2": [-0.13, 0.45, 9.5, 10.1, 10.6], "r²SCAN+rVV10": [-0.06, 0.5, 8.9, 9.7, 10.3], "optB88-vdW": [-0.11, 0.49, 9.0, 9.8, 10.3], "RPBE": [-0.05, 0.51, 8.8, 9.6, 10.2], "bonds_at_the_saddle": "C–H 1.70 Å", "log10_prefactor": 14.1}, {"step": "CHCHCH* → C2H2* + CH*", "times": "2", "rev-vdW-DF2": [-0.28, 0.75, 5.2, 6.6, 7.6], "r²SCAN+rVV10": [-0.17, 0.81, 4.7, 6.1, 7.1], "optB88-vdW": [-0.23, 0.83, 4.5, 6.0, 7.0], "RPBE": [-0.25, 0.81, 4.7, 6.1, 7.2], "bonds_at_the_saddle": "C–C 1.98 Å", "log10_prefactor": 13.2}, {"step": "C2H2* → CHC* + H*", "times": "2", "rev-vdW-DF2": [0.31, 1.13, 2.9, 4.8, 6.1], "r²SCAN+rVV10": [0.29, 1.13, 2.9, 4.8, 6.2], "optB88-vdW": [0.34, 1.17, 2.4, 4.4, 5.8], "RPBE": [0.39, 1.24, 1.7, 3.9, 5.3], "bonds_at_the_saddle": "C–H 1.77 Å", "log10_prefactor": 14.7}, {"step": "2 CHC* → CCHCHC*", "rev-vdW-DF2": [-0.29, 1.1, 1.1, 3.2, 4.6], "r²SCAN+rVV10": [-0.21, 1.11, 1.0, 3.1, 4.5], "optB88-vdW": [-0.34, 1.11, 1.0, 3.1, 4.6], "RPBE": [-0.37, 1.12, 0.9, 3.0, 4.5], "bonds_at_the_saddle": "C–C 1.98 Å", "log10_prefactor": 12.8}, {"step": "CCHCHC* + CH* → CHCCHCHC*", "times": "2", "rev-vdW-DF2": [-0.39, 0.72, 5.4, 6.7, 7.7], "r²SCAN+rVV10": [-0.41, 0.66, 6.0, 7.3, 8.1], "optB88-vdW": [-0.43, 0.75, 5.0, 6.4, 7.4], "RPBE": [-0.55, 0.77, 4.8, 6.3, 7.3], "bonds_at_the_saddle": "C–C 1.93 Å", "log10_prefactor": 13.0}, {"step": "2 H* → H2*, with no saddle by assumption", "times": "3", "note": "Many starts of H2* fell apart as they relaxed on the learned potential PET-MAD, so the simulation lets it split and rejoin with no saddle, beside any path that has one. DFT didn't test that.", "reaction_energy_eV": {"rev-vdW-DF2": 0.82, "r²SCAN+rVV10": 0.85, "optB88-vdW": 0.79, "RPBE": 0.76}}, {"step": "H2* → H2(g)", "times": "3", "rev-vdW-DF2": [0.26, 0.26, 11.8, 12.2, 12.4], "r²SCAN+rVV10": [0.35, 0.35, 10.9, 11.4, 11.7], "optB88-vdW": [0.2, 0.2, 12.5, 12.7, 12.9], "RPBE": [0.0, 0.0, 13.0, 13.1, 13.1], "log10_prefactor": 14.4}, {"step": "Ni* → Ni(s)", "reaction_energy_eV": {"rev-vdW-DF2": -1.17, "r²SCAN+rVV10": -1.26, "optB88-vdW": -1.11, "RPBE": -1.05}}]}, {"dose": "chd", "sum": "4 chd(g) + 2 CHCCHCHC* → 4 C6H6(g) + CCHCHC* + 3 C2H4(g)", "steps": [{"step": "chd(g) → chd*", "times": "4", "rev-vdW-DF2": [-1.8, 0.0, 5.0, 4.9, 4.9], "r²SCAN+rVV10": [-1.96, 0.0, 5.0, 4.9, 4.9], "optB88-vdW": [-1.71, 0.0, 5.0, 4.9, 4.9], "RPBE": [-0.13, 0.0, 1.4, 1.3, 1.2]}, {"step": "chd* → cyclo[CH2CHCHCHCHCH]* + H*", "times": "4", "rev-vdW-DF2": [-0.55, 0.15, 12.5, 12.6, 12.6], "r²SCAN+rVV10": [-0.64, 0.11, 12.8, 12.9, 12.9], "optB88-vdW": [-0.47, 0.26, 11.3, 11.6, 11.8], "RPBE": [-0.35, 0.3, 10.8, 11.2, 11.5], "bonds_at_the_saddle": "C–H 1.38 Å", "log10_prefactor": 13.8}, {"step": "cyclo[CH2CHCHCHCHCH]* → C6H6* + H*", "times": "4", "rev-vdW-DF2": [-0.71, 0.34, 10.5, 11.0, 11.3], "r²SCAN+rVV10": [-0.61, 0.44, 9.4, 10.1, 10.5], "optB88-vdW": [-0.66, 0.44, 9.5, 10.1, 10.6], "RPBE": [-0.56, 0.48, 9.0, 9.7, 10.3], "bonds_at_the_saddle": "C–H 1.47 Å", "log10_prefactor": 14.0}, {"step": "C6H6* → C6H6(g)", "times": "4", "rev-vdW-DF2": [1.79, 1.79, -2.1, 1.2, 3.5], "r²SCAN+rVV10": [1.88, 1.88, -3.1, 0.4, 2.8], "optB88-vdW": [1.63, 1.63, -0.4, 2.6, 4.7], "RPBE": [0.01, 0.01, 13.0, 13.1, 13.1], "log10_prefactor": 16.9}, {"step": "CHCCHCHC* → CCHCHC* + CH*", "times": "2", "rev-vdW-DF2": [0.39, 1.11, 1.4, 3.4, 4.8], "r²SCAN+rVV10": [0.41, 1.06, 1.9, 3.8, 5.2], "optB88-vdW": [0.43, 1.18, 0.7, 2.8, 4.3], "RPBE": [0.55, 1.32, -0.8, 1.6, 3.3], "bonds_at_the_saddle": "C–C 1.93 Å", "log10_prefactor": 13.2}, {"step": "CCHCHC* → 2 CHC*", "rev-vdW-DF2": [0.29, 1.38, -0.5, 2.0, 3.8], "r²SCAN+rVV10": [0.21, 1.32, 0.2, 2.5, 4.2], "optB88-vdW": [0.34, 1.45, -1.2, 1.4, 3.3], "RPBE": [0.37, 1.49, -1.6, 1.1, 3.0], "bonds_at_the_saddle": "C–C 1.98 Å", "log10_prefactor": 14.2}, {"step": "CHC* + H* → CH2C*", "times": "2", "rev-vdW-DF2": [0.03, 0.87, 3.9, 5.5, 6.7], "r²SCAN+rVV10": [0.11, 0.86, 4.0, 5.6, 6.7], "optB88-vdW": [-0.08, 0.89, 3.7, 5.4, 6.5], "RPBE": [-0.16, 0.84, 4.2, 5.8, 6.9], "bonds_at_the_saddle": "C–H 1.34 Å", "log10_prefactor": 13.2}, {"step": "CH2C* + H* → CH2CH*", "times": "2", "rev-vdW-DF2": [0.34, 0.65, 6.4, 7.6, 8.5], "r²SCAN+rVV10": [0.26, 0.61, 6.8, 8.0, 8.8], "optB88-vdW": [0.33, 0.66, 6.2, 7.5, 8.4], "RPBE": [0.3, 0.65, 6.4, 7.6, 8.5], "bonds_at_the_saddle": "C–H 1.67 Å", "log10_prefactor": 13.3}, {"step": "2 CH* → C2H2*", "rev-vdW-DF2": [-0.32, 0.75, 5.0, 6.5, 7.4], "r²SCAN+rVV10": [-0.52, 0.66, 6.0, 7.3, 8.1], "optB88-vdW": [-0.28, 0.78, 4.6, 6.1, 7.2], "RPBE": [-0.31, 0.78, 4.7, 6.2, 7.2], "bonds_at_the_saddle": "C–C 1.90 Å", "log10_prefactor": 13.0}, {"step": "C2H2* + H* → CH2CH*", "rev-vdW-DF2": [0.68, 0.93, 3.0, 4.7, 6.0], "r²SCAN+rVV10": [0.66, 0.91, 3.1, 4.8, 6.0], "optB88-vdW": [0.59, 0.93, 3.0, 4.7, 6.0], "RPBE": [0.53, 0.88, 3.4, 5.1, 6.3], "bonds_at_the_saddle": "C–H 1.27 Å", "log10_prefactor": 12.9}, {"step": "CH2CH* + H* → C2H4*", "times": "3", "rev-vdW-DF2": [-0.02, 0.58, 7.2, 8.3, 9.1], "r²SCAN+rVV10": [-0.04, 0.58, 7.2, 8.4, 9.1], "optB88-vdW": [-0.08, 0.58, 7.1, 8.3, 9.1], "RPBE": [-0.13, 0.57, 7.3, 8.4, 9.2], "bonds_at_the_saddle": "C–H 1.75 Å", "log10_prefactor": 13.4}, {"step": "C2H4* → C2H4(g)", "times": "3", "rev-vdW-DF2": [1.1, 1.1, 5.0, 7.0, 8.3], "r²SCAN+rVV10": [1.29, 1.29, 3.0, 5.3, 6.9], "optB88-vdW": [1.01, 1.01, 5.9, 7.8, 9.0], "RPBE": [0.24, 0.24, 13.0, 13.1, 13.1], "log10_prefactor": 16.7}]}]}, "competing_reactions": {"fastest_steps_of_each_reactant_and_ligand": {"Ni(CH2CHCH2)2*": [{"step": "Ni(CH2CHCH2)2* → Ni(CH2CHCH2)* + CH2CHCH2*", "values": "as above"}, {"step": "Ni(CH2CHCH2)2* → Ni(CH2CHCH2)(CH2CHCH)* + H*", "rev-vdW-DF2": [-0.48, 0.53, 8.9, 9.7, 10.3], "r²SCAN+rVV10": [-0.52, 0.54, 8.9, 9.7, 10.3], "optB88-vdW": [-0.47, 0.57, 8.6, 9.4, 10.0], "RPBE": [-0.61, 0.6, 8.2, 9.2, 9.8], "bonds_at_the_saddle": "C–H 1.74 Å", "log10_prefactor": 14.4}, {"step": "Ni(CH2CHCH2)2* + H* → Ni(CH2CHCH2)* + CH3CHCH2*", "note": "Its top is the highest of several saddles.", "rev-vdW-DF2": [0.09, 1.1, 1.6, 3.6, 5.1], "r²SCAN+rVV10": [0.2, 1.1, 1.6, 3.7, 5.2], "optB88-vdW": [-0.09, 1.1, 1.6, 3.7, 5.2], "RPBE": [-0.59, 1.1, 1.6, 3.7, 5.2], "bonds_at_the_saddle": "Ni–C 2.07 Å, C–H 1.51 Å", "log10_prefactor": 13.4}, {"step": "Ni(CH2CHCH2)2* → Ni(CH2CHCH2)2(g)", "rev-vdW-DF2": [2.07, 2.07, -4.6, -0.7, 2.0], "r²SCAN+rVV10": [2.34, 2.34, -7.5, -3.1, 0.0], "optB88-vdW": [1.94, 1.94, -3.2, 0.5, 3.0], "RPBE": [0.03, 0.03, 13.0, 13.1, 13.1], "log10_prefactor": 17.6}], "chd*": [{"step": "chd* → cyclo[CH2CHCHCHCHCH]* + H*", "values": "as above"}, {"step": "chd* → chd(g)", "rev-vdW-DF2": [1.8, 1.8, -1.3, 2.0, 4.3], "r²SCAN+rVV10": [1.96, 1.96, -3.0, 0.6, 3.1], "optB88-vdW": [1.71, 1.71, -0.4, 2.7, 4.9], "RPBE": [0.13, 0.13, 13.0, 13.1, 13.1], "log10_prefactor": 17.8}], "CH2CHCH2*": [{"step": "CH2CHCH2* → CH2CHCH* + H*", "values": "as above"}]}, "the_precursor_alone": {"about": "One dose and purge of the precursor on the clean face at 400 °C, in rev-vdW-DF2's simulation.", "gases_given_off_less_taken_up_per_nm2": {"C2H2(g)": 24, "H2(g)": 24, "Ni(CH2CHCH2)2(g)": -9.5}, "left_on_each_nm2": {"C2*": 4.7, "C*": 0.093}, "one_of_its_routes": "Ni(CH2CHCH2)2(g) → Ni(s) + 3 C2H2(g) + 2 H2(g)", "steps": [{"step": "Ni(CH2CHCH2)2(g) → Ni(CH2CHCH2)2*", "values": "as above"}, {"step": "Ni(CH2CHCH2)2* → Ni(CH2CHCH2)(CH2CHCH)* + H*", "values": "as above"}, {"step": "Ni(CH2CHCH2)(CH2CHCH)* → Ni(CH2CHCH2)* + CH2CHCH*", "rev-vdW-DF2": [0.31, 0.48, 7.5, 8.3, 8.9], "r²SCAN+rVV10": [0.43, 0.43, 8.3, 8.9, 9.4], "optB88-vdW": [0.3, 0.52, 7.1, 7.9, 8.6], "RPBE": [0.16, 0.76, 4.6, 5.9, 6.8], "bonds_at_the_saddle": "Ni–C 3.12 Å", "log10_prefactor": 12.5}, {"step": "Ni(CH2CHCH2)* → Ni* + CH2CHCH2*", "values": "as above"}, {"step": "CH2CHCH2* → CH2CHCH* + H*", "values": "as above"}, {"step": "CH2CHCH* → CHCHCH* + H*", "times": "2", "values": "as above"}, {"step": "CHCHCH* → C2H2* + CH*", "times": "2", "values": "as above"}, {"step": "2 CH* → C2H2*", "values": "as above"}, {"step": "C2H2* → C2H2(g)", "times": "3", "rev-vdW-DF2": [2.83, 2.83, -12.8, -7.6, -4.0], "r²SCAN+rVV10": [2.99, 2.99, -14.6, -9.1, -5.3], "optB88-vdW": [2.65, 2.65, -10.9, -6.1, -2.7], "RPBE": [1.99, 1.99, -3.9, -0.3, 2.2], "log10_prefactor": 17.2}, {"step": "2 H* → H2*, with no saddle by assumption", "times": "2", "values": "as above"}, {"step": "H2* → H2(g)", "times": "2", "values": "as above"}, {"step": "Ni* → Ni(s)", "values": "as above"}]}, "by_thermodynamics": {"about": "Each reactant's most favourable overall reaction by itself or with the film, whatever its rate, among the calculated solids and this network's gases, by rev-vdW-DF2's free energy at 300 °C.", "Ni(CH2CHCH2)2": {"reaction": "Ni(CH2CHCH2)2(g) → Ni(s) + 7/2 C(s) + 5/2 CH4(g)", "electronic energy, and free energy at 200, 300 and 400 °C with each gas at 1 bar, in eV": {"rev-vdW-DF2": [-3.86, -4.63, -4.77, -4.91], "r²SCAN+rVV10": [-4.01, -4.77, -4.92, -5.06], "optB88-vdW": [-3.89, -4.66, -4.8, -4.94], "RPBE": [-3.27, -4.04, -4.18, -4.32]}, "agreement": "The functionals agree on the sign at 300 °C, where they differ by up to 0.74 eV, or 16% of its mean size."}, "chd": {"reaction": "chd(g) → 4 C(s) + 2 CH4(g)", "electronic energy, and free energy at 200, 300 and 400 °C with each gas at 1 bar, in eV": {"rev-vdW-DF2": [-2.61, -3.19, -3.29, -3.38], "r²SCAN+rVV10": [-2.76, -3.33, -3.44, -3.53], "optB88-vdW": [-2.65, -3.22, -3.32, -3.42], "RPBE": [-2.14, -2.71, -2.81, -2.91]}, "agreement": "The functionals agree on the sign at 300 °C, where they differ by up to 0.63 eV, or 20% of its mean size."}}, "decomposition_in_the_gas": {"method": "Single points in Gaussian bases in our DFT code, on PBE0-D3(BJ) structures, for the single steps that a search with the learned potential OrbMol-v2 found likeliest. Saddles have transition-state theory's rates, and bonds that break without one a ceiling, from rejoining at every collision. The rates are for 10 Pa of the vapour in 100 Pa of N2, and are forward ones alone, so less is lost where the products rejoin. Surfaces, chains and routes of several steps aren't counted, and can be far faster. Against 5 measured rates of silanes' and aluminium alkyls' eliminations at high pressure, the rates were off by a mean factor of 18.1 in ωB97M-V, 19.8 in PBE0-D3(BJ) and 86.0 in r²SCAN-D4. As free-energy barriers, in ωB97M-V, 8 differences between them of over 0.2 eV (0.68 on average) were 29% off, and 100% had the right sign. So ωB97M-V missed our pass mark (tenfold, with differences under 50% off and 85% right in sign). No transition metal's rate was checked, nor the slowing at low pressure. These rates aren't in the simulation.", "Ni(CH2CHCH2)2": {"fastest_at_400_°C": "Ni(CH2CHCH2)2 → Ni + CH2CHCH2CH2CHCH2", "doubts": ["Some of these results are doubtful; see the notes after them."], "log10 of a ceiling on the calculated channels' forward rate per second at 200, 300 and 400 °C": {"ωB97M-V": [-9.1, -4.5, -1.2], "PBE0-D3(BJ)": [-11.0, -6.0, -2.5], "r²SCAN-D4": [-18.6, -11.8, -7.0], "ωB97M(2)": [-25.7, -17.7, -12.1], "CCSD(T)": [-18.4, -12.1, -7.7]}, "notes_on_the_results": {"doubts": ["The fastest channel, Ni(CH2CHCH2)2 → Ni + CH2CHCH2CH2CHCH2, needs a change of spin, so its real rate may be lower by many powers of ten.", "ωB97M-V's energy of Ni(CH2CHCH2)2 → Ni + CH2CHCH2CH2CHCH2 is 84 kJ/mol below CCSD(T)'s 334 (both electronic), so the main value is unsure.", "The energy of Ni(CH2CHCH2)2 → Ni + CH2CHCH2CH2CHCH2 by ωB97M(2) lies 66 kJ/mol outside the other functionals' 250 to 357 (all electronic). Either side may be wrong."]}}, "chd": {"fastest_at_400_°C": "chd → cyclo[CH2CHCHCHCHCH] + H", "doubts": ["A molecule with a ring or a multiple bond often falls apart fastest by a shift of hydrogen, a retro-ene step or its ring's opening, which the total lacks."], "log10 of a ceiling on the calculated channels' forward rate per second at 200, 300 and 400 °C": {"ωB97M-V": [-17.9, -11.9, -7.6], "PBE0-D3(BJ)": [-15.8, -10.2, -6.2], "r²SCAN-D4": [-14.8, -9.3, -5.4], "ωB97M(2)": [-18.4, -12.3, -7.9], "CCSD(T)": [-18.5, -12.3, -8.0]}}}}, "simulated_growth": {"about": "Simulated every 25 °C. Growth is the metal's atoms a nm² in the last cycle, and counts from 0.15. It's unlimited, as in chemical vapour deposition, if it's over 30 or if a dose of the precursor by itself still deposits over a quarter as much after 200 to 1,900 s of it, on the shared steps, which lack any traps or routes that this cycle's add. That deposit may then still be changing, by tenfold or more. What one reactant deposits otherwise is named at about that share, and etching is a net loss of the metal. Such rates assume an endless supply of gas. Self-limited growth needn't be saturated, since the cycle may clear the residues that stop a reactant by itself. A window is where growth is self-limited, the metal's share of the deposit is within 9 at.% of the film's, the precursor doesn't go on depositing with its residues, and no foreign solid is named. One is named only if it's favoured at the end of every dose (in unlimited growth, of the precursor's), among the elements and the incomplete set of compounds, nearly all binary, that were calculated. The face also has to hold over one atom a nm² of each of its foreign elements, even if only in whole ligands, so a solid may be favoured within a window too. Of several, the one that gains most for each of its atoms is named, though another may be more stable. All four functionals put every checked deposition from a halide, a carbonyl or RuO4 too far uphill, by about half of its enthalpy's mean size, so a lack of growth, or etching, may be false even where they agree.", "doubt": "The precursor's carbon has no sink in the model's main runs, so any that stays shuts the face, and limits the growth by assumption. A lack of deposition by the precursor alone, or a window's upper end, is therefore no sign that it's stable. In the other limit, if its carbon can also become graphite with no barrier, which may be too easy, the precursor alone first goes on depositing at 150 °C in rev-vdW-DF2. Only bare C atoms and chains become graphite, so any other fragments can jam the face, and delay that by over 100 K. At 225 and 300 to 325 °C in rev-vdW-DF2; 325 °C in r²SCAN+rVV10 the cycles don't settle, but swing, and their mean is given. Such swings need the model's uniform layer, and may not be real.", "rev-vdW-DF2": {"outcomes": {"50 to 325 °C": "no growth of Ni, with solid C favoured", "350 to 400 °C": "unlimited growth, with solid C favoured", "425 to 475 °C": "unlimited growth, with solid C favoured; the precursor by itself deposits more if its residues can form Ni3C (which is unstable to its elements at 300 °C, and so stands for an impure film)", "500 to 650 °C": "unlimited growth, with solid C favoured"}, "°C": [100, 150, 200, 250, 300, 350, 400], "Ni in a cycle": [0, 0.038, 0.12, 0, 0.018, 0.27, 0.19], "Ni from the precursor alone, with no sink for its carbon": [0, 0.011, 0.11, 0.49, 1.3, 3.2, 7.0], "Ni from the precursor alone, if its residues can form solids, and its carbon graphite, with no barrier": [0, 0.76, 9.8, 160, 1800, 14000, 76000], "still_changing_in_the_last_cycle": "125 °C", "where_the_layer_swings_from_cycle_to_cycle_so_that_the_last_ones'_mean_is_given": "225 and 300 to 325 °C", "C left in broken ligands by its first dose": [10, 11, 9.6, 9.5, 9.5, 9.5, 9.5], "at_325_°C_where_the_cycles_give_no_growth": {"left_on_each_nm2": {"CHCCHCHC*": 1.8, "CCHCHCCHC*": 1.7, "CCHCHC*": 0.21, "C2*": 0.097}}}, "r²SCAN+rVV10": {"outcomes": {"50 °C": "self-limited growth", "75 °C": "self-limited growth, with solid C favoured", "100 °C": "no growth of Ni, with solid C favoured", "125 °C": "self-limited growth, with solid C favoured", "150 to 175 °C": "no growth of Ni, with solid C favoured", "200 to 275 °C": "self-limited growth, with solid C favoured", "300 to 650 °C": "unlimited growth, with solid C favoured"}, "°C": [100, 150, 200, 250, 300, 350, 400], "Ni in a cycle": [0.11, 0.088, 0.21, 0.74, 0.96, 1.1, 0.79], "Ni from the precursor alone, with no sink for its carbon": [0, 0, 0.0081, 0.043, 0.26, 1.2, 2.2], "Ni from the precursor alone, if its residues can form solids, and its carbon graphite, with no barrier": [0, 0.62, 8.5, 140, 1700, 13000, 74000], "earlier_cycles_that_did_grow_where_the_last_doesn't,_if_ten_or_more": {"100 °C": 30}, "where_the_layer_swings_from_cycle_to_cycle_so_that_the_last_ones'_mean_is_given": "325 °C", "C left in broken ligands by its first dose": [10, 11, 9.7, 9.5, 9.5, 9.5, 9.5]}, "optB88-vdW": {"outcomes": {"50 to 350 °C": "no growth of Ni, with solid C favoured", "375 to 650 °C": "unlimited growth, with solid C favoured"}, "°C": [100, 150, 200, 250, 300, 350, 400], "Ni in a cycle": [0, 0, 0, 0, 0, 0, 0.43], "Ni from the precursor alone, with no sink for its carbon": [0, 0.051, 0.25, 2.0, 14, 46, 75], "Ni from the precursor alone, if its residues can form solids, and its carbon graphite, with no barrier": [0.0069, 0.29, 5.3, 67, 790, 6300, 36000], "still_changing_in_the_last_cycle": "50 and 600 to 625 °C", "earlier_cycles_that_did_grow_where_the_last_doesn't,_if_ten_or_more": {"50 °C": 59, "75 °C": 15}, "C left in broken ligands by its first dose": [13, 11, 9.5, 9.5, 9.5, 9.5, 9.5], "at_350_°C_where_the_cycles_give_no_growth": {"left_on_each_nm2": {"CCHCHCCHC*": 3.5, "CHCCHCHC*": 0.15}, "most_limiting_step": "CHC* + H* → C2H2*, in the dose and purge of chd. Its barrier on the bare face is 0.83 eV. Made ten times faster both ways, it raises the growth a few cycles later from 0.00077 to 0.0057, the most of 14 tried that pile up no residue. Over the last 20 of 200 more cycles the mean growth is 0.0055 with that haste, and 0.00077 without."}}, "RPBE": {"outcomes": {"50 to 100 °C": "no growth of Ni", "125 to 325 °C": "no growth of Ni, with solid C favoured", "350 to 575 °C": "no growth of Ni", "600 to 625 °C": "unlimited growth", "650 °C": "unlimited growth, with solid C favoured"}, "°C": [100, 150, 200, 250, 300, 350, 400], "Ni in a cycle": [0, 0, 0, 0, 0.0073, 0.025, 0.043], "Ni from the precursor alone, with no sink for its carbon": [0, 0, 0, 0, 0.0069, 0.012, 0.02], "Ni from the precursor alone, if its residues can form solids, and its carbon graphite, with no barrier": [0, 0, 0.0061, 0.011, 0.019, 0.031, 0.047], "C left in broken ligands by its first dose": [0.0079, 0.019, 0.036, 0.067, 0.11, 0.18, 0.27], "at_400_°C_where_the_cycles_give_no_growth": {"left_on_each_nm2": {"C2*": 0.063}, "most_limiting_step": "Ni(CH2CHCH2)2* → Ni(CH2CHCH2)* + CH2CHCH2*, in the dose and purge of Ni(CH2CHCH2)2. Its barrier on the bare face is 0.33 eV. Made ten times faster both ways, it raises the growth a few cycles later from 0.043 to 0.22, the most of 16 tried that pile up no residue. Over the last 20 of 200 more cycles the mean growth is 0.22 with that haste, and 0.043 without."}}, "rev-vdW-DF2, if every adsorbate crowds every other": {"50 to 125 °C": "no growth of Ni, with solid C favoured", "150 to 175 °C": "self-limited growth, with solid C favoured", "200 to 225 °C": "unlimited growth, with solid C favoured", "250 to 325 °C": "no growth of Ni, with solid C favoured", "350 to 650 °C": "unlimited growth, with solid C favoured"}}, "one_simulated_cycle": {"about": "Cycle 100 of rev-vdW-DF2's simulation at 350 °C, on each nm². Only the largest amounts are given.", "doses": [{"dose": "Ni(CH2CHCH2)2", "gases_given_off_less_taken_up": {"H2(g)": 0.68, "Ni(CH2CHCH2)2(g)": -0.27}, "left_after_its_purge": {"CCHCHCCHC*": 2.2, "CHCCHCHC*": 1.5, "CCHCHC*": 0.087}}, {"dose": "chd", "gases_given_off_less_taken_up": {"chd(g)": -3200000, "C6H6(g)": 3200000, "H2(g)": 3200000, "C2H4(g)": 1.1, "CH4(g)": 0.19, "cyclo[CH2CH2CH2CH2CHCH](g)": 0.05, "C2H2(g)": 0.012}, "left_after_its_purge": {"CCHCHCCHC*": 1.7, "CHCCHCHC*": 1.2, "CCHCHC*": 0.58, "C2*": 0.41}}]}, "simulated_window_up_to_400_°C": {"rev-vdW-DF2": "none", "r²SCAN+rVV10": "50 °C", "optB88-vdW": "none", "RPBE": "none", "agreement": "The functionals disagree on whether there is one.", "rev-vdW-DF2, if every adsorbate crowds every other": "none", "what the precursor's own deposition leaves of each window if its carbon can also become graphite with no barrier": {"r²SCAN+rVV10": "50 °C"}, "self-limited growth, without the window's other conditions": {"rev-vdW-DF2": "none", "r²SCAN+rVV10": "50 to 75, 125 and 200 to 275 °C", "optB88-vdW": "none", "RPBE": "none"}}}